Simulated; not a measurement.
{"formula": "MgGeSb2", "space_group": "I-42d", "property": "point defect", "of": {"defect": "Sb on Ge's site"}, "method": {"name": "r²SCAN+rVV10 supercell at one k-point, searched from several starting structures in PBEsol, corrected for its size, and set against HSE06's band edges", "program": "VASP 6.6.1, with our DFT code for the band edges and the permittivity, and pydefect 0.10.1 for the correction"}, "notes": ["Charges from +1 to −1 were calculated, in a supercell of 48 atoms whose images lie 11.8 Å apart. There, at one mean-value k-point, away from Γ, VASP relaxed twelve defect structures with PBEsol, and then, with r²SCAN+rVV10, the best at each charge that the defect held. A relaxation stops, often at its first step in the second functional, once it is predicted to gain under 4 meV more in the first or 8 meV in the second, and that gain is counted. One that runs out of steps may have up to 50 meV left. The size correction (after Kumagai and Oba) uses a static permittivity of 14.1 to 14.9 by axis.", "The remaining notes are on the crystal's structure and ground state.", "Without spin–orbit coupling, a narrow gap in r²SCAN+rVV10 of a compound of Sb, Te, Hg or Tl can be too wide as well as too narrow.", "With spin–orbit coupling a gap in r²SCAN+rVV10 is usually too narrow, so it needn't be nearer the real one than the gap without."], "caution": "Some of these results are doubtful; see the notes after them.", "structure": {"cell": {"a": 6.41, "c": 12.089}, "sites": [["Mg", "4a", 0, 0, 0], ["Ge", "4b", 0, 0, 0.5], ["Sb", "8d", 0.2717, 0.25, 0.125]], "relaxed_in": "r²SCAN+rVV10", "starting_structure": "a calculated one from the Alexandria database"}, "values": {"host_band_gap_eV": 1.0, "stable_charges": [1, 0, -1], "transition_levels": [{"charges": "+1/0", "above_valence_band_eV": 0.77, "below_conduction_band_eV": 0.22}, {"charges": "0/-1", "above_valence_band_eV": 0.83, "below_conduction_band_eV": 0.16}], "formation_energy_with_fermi_level_at_valence_band_top_eV": {"+1": 0.1, "0": 0.88, "-1": 1.71}, "formation_energy_with_fermi_level_in_mid_gap_eV": 0.6, "growth_for_these_energies": {"favours_the_defect": "most", "chemical_potentials_from_elements_at_0_K_eV": {"Sb": 0.0, "Ge": 0.0}, "in_equilibrium_with": ["the phases into which the crystal would decompose, in its place", "elemental Ge", "elemental Sb"]}, "unpaired_electrons": {"+1": 0, "0": 1, "-1": 0}, "capture_of_a_carrier": {"charge_before": 0, "captures": "hole", "zero_phonon_line_eV": 0.77, "relaxation_energy_eV": 0.12, "mean_phonon_energy_meV": 17, "huang_rhys_factor": 7.1, "classical_barrier_to_nonradiative_capture_eV": 0.91, "emission_peak_if_radiative_eV": 0.65, "emission_width_at_300_K_eV": 0.19}}, "ground_state": {"method": "r²SCAN+rVV10", "program": "our DFT code", "energy_above_hull_meV_per_atom": 94, "magnetic_order": "none"}, "notes_on_the_results": {"notes": ["Aligned by the mean electrostatic potential, HSE06's valence-band top lies 0.16 eV below r²SCAN+rVV10's, and its conduction-band bottom 0.10 eV above r²SCAN+rVV10's, whose gap is 0.73 eV with the supercell's settings. These values leave out spin–orbit coupling, which narrows the ground state's gap by 0.16 eV. Unless it is said below, a deep level stays put while those edges move, so its depth changes by that edge's shift.", "At a charge of +1, it has 4 Sb at 2.83 Å, where Ge had 4 Sb at 2.64 Å. At a charge of 0, with one unpaired electron and 75% of the atoms' spin on five Sb, it has 4 Sb at 2.88 Å, where Ge had 4 Sb at 2.64 Å. At a charge of −1, it has 4 Sb at 2.85 to 2.98 Å, where Ge had 4 Sb at 2.64 Å, and lies 0.6 Å off the site, and one Sb atom has moved 0.9 Å away from the defect's site.", "These energies put the crystal 94 meV per atom above its competing phases of other formulas, so it is taken as level with them, which narrows the chemical potentials' range or fixes them.", "At a charge of 0 the defect can capture a hole from the valence-band top, which frees 0.77 eV. The atoms then move, by 3.9 amu^½ Å in mass-weighted distance, and give 0.12 eV to phonons, so the emission peaks at 0.65 eV. By the forces that set off that motion, the phonons' mean energy is 17 meV, and so the Huang–Rhys factor is 7.1. That makes the band 0.10 eV wide at half its height in the cold, and 0.19 eV at 300 K. The two states' parabolas cross 0.91 eV up, which is the classical barrier to capture without light. Any error in HSE06's gap passes into these energies. Stiff modes rule the phonons' mean energy, so the Huang–Rhys factor is a lower bound. In our tests in GaN, this method's emission peaks were 0.15 to 0.9 eV too low.", "No growth is in equilibrium with so unstable a crystal. Its own atoms' chemical potentials are on average 0.09 eV higher than those that are used, and one element's may be many times that, which would shift the formation energies, but not the levels.", "The charge 0 is stable by only 0.03 eV, which is within this method's error, so it may not be stable at all. Only the nearest neighbours are listed, so longer bonds may be left out."], "on_the_method": {"known_error": "This sort of defect wasn't checked systematically, but donors' levels deeper than 0.1 eV were 0.4 eV from measured ones on average, and anion vacancies' 0.6 eV; formation energies were 0.5 eV off for Schottky and Frenkel pairs, nearly all in halides, and a like calculation of neutral oxygen vacancies was 0.8 eV off."}}, "run_times": {"this_property": ["Our DFT code, r²SCAN single point, 2 runs (8 atoms): 8 s (36 k-points) and 11 s (147 k-points) on 4 vCPUs (AMD EPYC).", "Our DFT code, r²SCAN single point with band energies, 2 runs (8 atoms, 5×5×5 k-mesh): 9 s (bands at 7 k-points) and 21 s (bands at 61 k-points) on 4 vCPUs (AMD EPYC).", "Our DFT code, HSE06 single point with band energies (8 atoms, 75 k-points, bands at 3 k-points): 64 s on 16 vCPUs (AMD EPYC).", "Our DFT code, r²SCAN single point with band energies (8 atoms, 75 k-points, bands at 4 k-points): 7 s on 4 vCPUs (AMD EPYC).", "Our DFT code, r²SCAN DFPT Γ-point phonons, permittivity and Born charges with their ground state (8 atoms, 147 k-points, further k-points of its own for the field's response): 59 s on 16 vCPUs (AMD EPYC).", "pydefect, finite-size charge corrections, 13 runs: 2 to 3 s each on 4 vCPUs, summing to 31 s.", "Its runs, timed or not, include those on the perfect crystal, and any on an element, but not those behind its hull of competing phases."]}}